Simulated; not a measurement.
{"formula": "CoRhSe4", "space_group": "P2_1/c", "property": "electric field gradients and quadrupole couplings", "method": {"name": "r²SCAN", "program": "dft", "known_error": "In our tests on 74 crystals, none a known magnet or with a U, 83 quadrupole couplings lay typically 10% from the measured ones, but small ones can be far off, and in four salts with nearly degenerate d orbitals Fe's Mössbauer splittings were mostly 1.6 to 3 times too large."}, "notes": ["The gradients are for atoms at rest. Vzz is the tensor's principal value of largest size. A coupling is the size of eQVzz/h, for the isotope's tabulated quadrupole moment Q (Stone, IAEA, INDC(NDS)-0833, 2021). A site's number counts its element's sites in the structure's order.", "The gradients are those of the magnetic state, whose order, uneven filling of the orbitals or slight distortion can give a site a gradient or an asymmetry that the structure's symmetry forbids. Where it makes a site's atoms differ, the largest is given. An NQR line leaves out the hyperfine field of that order, which would split it.", "The remaining notes are on the crystal's structure and ground state.", "Without a U, r²SCAN can turn an insulating sulfide or selenide with moments into a metal, as r²SCAN did GaV₄S₈ in our tests, though most such metals had no gap in HSE06 either.", "r²SCAN can give a metal moments that are too large, or that the real one lacks, and can choose the wrong order."], "caution": "Some of these results are doubtful; see the notes after them.", "values": {"sites": {"Co": {"Vzz_1e21_V_per_m2": -2.42, "asymmetry": 0.86, "Vzz_axis": "at 53° to its shortest bond (to Se)", "isotope": "59Co", "quadrupole_coupling_size_MHz": 24.6, "highest_NQR_line_MHz": 4.85}, "Rh": {"Vzz_1e21_V_per_m2": -4.19, "asymmetry": 0.46}, "Se1": {"Vzz_1e21_V_per_m2": 33.2, "asymmetry": 0.52}, "Se2": {"Vzz_1e21_V_per_m2": 28.5, "asymmetry": 0.45}}}, "structure": {"cell": {"a": 6.006, "b": 5.979, "c": 5.978, "beta": 89.88}, "sites": [["Co", "2a", 0, 0, 0], ["Rh", "2d", 0.5, 0, 0.5], ["Se", "4e", 0.1146, 0.1181, 0.6199], ["Se", "4e", 0.3778, 0.6185, 0.6182]], "relaxed_in": "r²SCAN", "starting_structure": "a calculated one from the Alexandria database"}, "ground_state": {"method": "r²SCAN", "program": "dft", "energy_above_hull_meV_per_atom": 7, "magnetic_order": "ferromagnetic"}, "notes_on_the_results": {"notes": ["By Löwdin's projections, Co's d orbitals hold 7.81 electrons, and dxy + dx²−y² − (dxz + dyz)/2 − dz² is −0.10, with z along the axis of Vzz. These counts move charge from anions to cations, so they compare only between sites with like neighbours, and to about 0.03 electron. A positive imbalance makes Vzz more positive, but uneven p orbitals, which aren't counted, often outweigh it.", "At Rh, Se1 and Se2, a coarser mesh of k-points may change the gradient by up to a quarter, or by 0.04 × 10²¹ V/m² where it is small.", "Where the asymmetry is near 1, Vzz's sign and axis say little."]}, "run_times": {"this_property": ["r²SCAN single point with electric field gradients, 2 runs (12 atoms, spin-polarised): 98 s (392 k-points) and 5.3 min (896 k-points) on 16 vCPUs (Intel Xeon).", "r²SCAN single point (12 atoms, 392 k-points, spin-polarised): 60 s on 16 vCPUs (AMD EPYC).", "Together these used 2.1 vCPU-hours."]}}